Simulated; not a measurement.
{"material": "amorphous Al₅₂Ti₄₀Sc₈ oxide", "family": "amorphous high-κ oxides", "design": {"base": "Al", "second": "Sc", "second_percent": 8, "third": "Ti", "third_percent": 40, "fourth": null, "fourth_percent": 0, "nitrogen": 0}, "nominal_atomic_percent": {"Al": 19.26, "O": 62.96, "Sc": 2.96, "Ti": 14.81}, "method": "One cell of this glass, which learned potentials quenched from the melt and DFT then relaxed. One cell's values scatter about the glass's. Springs kept the hot anions from pairing. So fast a quench leaves more disorder than a real glass has, and the composition may really crystallise or unmix. VASP then calculated the cells in r²SCAN+rVV10 at one k-point, without spin. A cell counts as relaxed if no force is over 0.15 eV/Å. A learned potential proposes how the ions follow a strain or a field, and directions in which it slides are pinned. That can leave one cell's modulus a fifth too high. The moduli are Voigt's averages, an upper bound. Neighbours are counted within 1.32 times the cation's usual distance to its three nearest anions, and their means are over the cations. The mean bond length averages each kind of bond's median. The formation energy is from the elements' crystals and molecules, whose runs had their own cutoff and k-meshes, with no correction. The electrons' responses are plain r²SCAN's. The spectrum is of independent electrons on a finer mesh, with the empty bands raised by HSE06's shift. Tauc's line is fitted where α is 30,000 to 200,000 per cm, and no gap is given where it ends well below the cells' lowest transitions. The index is at 633 nm, from ε∞ in a finite field, with that spectrum's dispersion.", "check_against_measurements": {"summary": "Against measurements on dense films and bulk glasses of oxides and oxynitrides, this method's mean error, and its root-mean-square error in a change, were: density 1% low and 5% (45 cases); Young's modulus 18% low and 21% (29 cases); index 1% high and 3% (34 cases); dielectric constant κ 3% low and 37% (76 cases); Tauc gap 13% low and 23% (31 cases, and 1 with no value). Over amorphous materials of all sorts, they were 1% high and 2% for 50 bond lengths, and 1% high and 13% for 53 coordination numbers. No formation energy or thermal conductivity was compared.", "properties": {"density": {"bar": "met", "least_change_taken_as_resolved": "12%"}, "Young's modulus": {"bar": "missed, with an error in a change of 21% (23% among films), against a bar of 11% and 64% for predicting no change", "least_change_taken_as_resolved": "26%"}, "refractive index": {"bar": "missed, with an error in a change of 4.1% among films, against a bar of 3.5% and 19% for predicting no change", "least_change_taken_as_resolved": "7%"}, "dielectric constant κ": {"bar": "missed, with an error in a change of 37% (45% among films), against a bar of 15% and 90% for predicting no change", "least_change_taken_as_resolved": "57%"}, "Tauc gap": {"bar": "missed, with an error in a change of 23%, against a bar of 9% and 39% for predicting no change", "least_change_taken_as_resolved": "26%"}, "mean bond length": {"bar": "missed, with an error in a change of 2.7% among films, against a bar of 2% and 22% for predicting no change", "least_change_taken_as_resolved": "4%"}, "mean coordination number": {"bar": "missed, with an error in a change of 13% (15% among films), against a bar of 10% and 69% for predicting no change", "least_change_taken_as_resolved": "17%"}}}, "atoms_in_the_cell": {"Al": 19, "O": 63, "Sc": 3, "Ti": 15}, "density_g_per_cm3": 3.559, "youngs_modulus_gpa": 160.172, "mean_coordination": 5.297, "mean_bond_length_angstrom": 1.904, "formation_energy_ev_per_atom": -3.312, "static_dielectric_constant": 15.663, "refractive_index": 2.028, "tauc_gap_ev": 4.188, "bulk_modulus_gpa": 133.88, "shear_modulus_gpa": 61.576, "electronic_dielectric_constant": 3.949, "hse06_gap_between_levels_at_gamma_ev": 4.354, "failures": [], "structure_from_the_learned_potential": {"cubic_cell_side_angstrom": 10.364, "positions_angstrom": {"Al": [[8.048, 2.344, 1.745], [1.314, 0.5, 3.718], [3.76, 6.441, 9.23], [3.796, 1.039, 2.516], [5.634, 7.168, 4.011], [7.02, 4.648, 3.732], [5.668, 2.305, 3.989], [6.27, 10.251, 5.214], [1.957, 5.812, 4.302], [0.445, 9.823, 8.837], [10.082, 9.613, 1.508], [9.19, 10.016, 4.662], [9.994, 4.223, 3.436], [2.969, 2.615, 5.447], [6.196, 2.978, 6.683], [0.827, 8.181, 6.149], [1.401, 4.021, 8.819], [8.215, 0.671, 7.567], [4.412, 7.677, 6.795]], "O": [[8.397, 8.991, 1.678], [9.155, 1.168, 5.633], [8.626, 5.062, 4.055], [1.701, 2.935, 7.355], [2.994, 10.012, 3.609], [9.358, 3.53, 7.203], [10.071, 0.03, 3.185], [4.031, 5.129, 1.367], [7.662, 2.957, 0.132], [0.465, 8.216, 7.93], [4.921, 9.162, 5.647], [0.513, 5.475, 8.035], [4.579, 2.177, 1.328], [4.734, 0.408, 9.041], [0.838, 6.475, 5.514], [7.105, 0.85, 1.36], [6.234, 8.618, 0.543], [3.224, 0.92, 6.416], [6.963, 3.035, 2.956], [9.957, 8.882, 10.117], [0.152, 3.87, 5.127], [9.687, 2.945, 2.213], [4.602, 6.577, 5.252], [3.829, 5.936, 7.497], [1.283, 8.807, 1.864], [6.172, 7.374, 7.311], [2.632, 5.101, 9.648], [5.935, 4.023, 5.01], [5.519, 6.093, 9.691], [1.168, 9.717, 5.225], [5.16, 8.307, 2.777], [2.812, 6.827, 3.079], [0.874, 5.372, 2.966], [3.895, 2.296, 3.943], [3.386, 7.473, 0.536], [3.999, 8.115, 8.558], [6.247, 1.607, 5.538], [9.986, 0.742, 7.927], [10.22, 0.828, 0.605], [2.701, 8.18, 6.329], [7.543, 9.902, 3.975], [1.94, 3.89, 1.433], [8.152, 7.595, 8.976], [4.746, 3.049, 9.316], [7.275, 2.206, 7.944], [7.368, 9.791, 6.605], [4.324, 3.074, 6.714], [6.163, 5.905, 2.884], [7.631, 0.096, 9.204], [2.886, 4.505, 5.133], [5.468, 0.546, 3.335], [1.406, 1.864, 4.882], [3.77, 10.003, 1.212], [6.298, 4.629, 7.417], [1.929, 1.388, 2.222], [2.154, 10.234, 9.087], [10.33, 3.386, 9.758], [9.453, 8.55, 5.636], [0.555, 6.373, 0.258], [2.261, 2.503, 9.877], [8.553, 6.231, 6.826], [7.112, 7.528, 4.811], [8.44, 5.271, 9.275]], "Sc": [[5.327, 6.755, 1.253], [3.357, 1.802, 8.28], [6.149, 1.618, 9.939]], "Ti": [[0.125, 2.252, 6.27], [10.038, 6.87, 9.171], [6.845, 6.035, 8.4], [3.684, 9.5, 9.743], [0.864, 2.246, 0.96], [3.734, 3.516, 0.441], [8.676, 3.513, 9.043], [7.887, 8.972, 10.154], [9.962, 5.212, 6.371], [4.428, 4.936, 6.141], [2.961, 8.524, 2.2], [3.101, 9.772, 5.505], [6.637, 9.69, 2.305], [2.067, 5.667, 1.379], [7.806, 7.908, 6.331]]}}, "structure_relaxed_by_dft": {"cubic_cell_side_angstrom": 10.346, "positions_angstrom": {"Al": [[8.261, 2.151, 1.665], [1.304, 0.485, 3.725], [3.727, 6.428, 9.209], [3.784, 1.031, 2.496], [5.682, 7.064, 3.971], [7.088, 4.543, 3.69], [5.715, 2.258, 3.921], [6.236, 10.212, 5.195], [1.993, 5.833, 4.315], [0.462, 9.784, 8.764], [9.993, 9.694, 1.555], [9.113, 10.009, 4.697], [10.007, 4.31, 3.47], [3.001, 2.616, 5.383], [6.206, 2.971, 6.622], [0.833, 8.155, 6.141], [1.394, 4.002, 8.806], [8.21, 0.687, 7.512], [4.416, 7.658, 6.78]], "O": [[8.357, 8.946, 1.705], [9.117, 1.175, 5.673], [8.634, 5.04, 4.246], [1.694, 2.916, 7.358], [2.98, 10.009, 3.599], [9.344, 3.532, 7.14], [10.028, 0.038, 3.258], [3.975, 5.121, 1.398], [7.686, 2.903, 0.128], [0.448, 8.175, 7.926], [4.906, 9.137, 5.676], [0.498, 5.423, 7.998], [4.569, 2.164, 1.309], [4.725, 0.425, 9.013], [0.829, 6.458, 5.51], [7.039, 0.782, 1.309], [6.2, 8.582, 0.522], [3.233, 0.927, 6.395], [7.106, 2.909, 2.931], [9.919, 9.133, 10.14], [0.248, 3.872, 5.107], [9.721, 3.139, 2.219], [4.634, 6.551, 5.236], [3.82, 5.921, 7.477], [1.238, 8.866, 1.874], [6.178, 7.387, 7.32], [2.606, 5.089, 9.633], [5.955, 3.972, 4.944], [5.483, 6.066, 9.659], [1.192, 9.701, 5.255], [5.161, 8.22, 2.773], [2.816, 6.872, 3.104], [0.879, 5.459, 2.972], [3.923, 2.292, 3.889], [3.343, 7.426, 0.543], [3.979, 8.1, 8.541], [6.224, 1.579, 5.51], [9.985, 0.759, 7.921], [9.758, 1.101, 0.95], [2.701, 8.135, 6.307], [7.504, 9.862, 3.971], [1.883, 3.898, 1.443], [8.168, 7.57, 9.04], [4.732, 3.072, 9.302], [7.274, 2.23, 7.894], [7.371, 9.764, 6.569], [4.328, 3.068, 6.676], [6.236, 5.816, 2.83], [7.582, 0.107, 9.136], [2.912, 4.498, 5.098], [5.441, 0.502, 3.314], [1.426, 1.858, 4.868], [3.775, 9.968, 1.208], [6.272, 4.645, 7.346], [1.882, 1.352, 2.175], [2.151, 10.218, 9.072], [10.312, 3.355, 9.726], [9.451, 8.537, 5.631], [0.545, 6.398, 0.219], [2.257, 2.5, 9.873], [8.56, 6.266, 6.901], [7.128, 7.468, 4.793], [8.402, 5.217, 9.251]], "Sc": [[5.329, 6.715, 1.237], [3.35, 1.812, 8.26], [6.135, 1.624, 9.946]], "Ti": [[0.158, 2.25, 6.266], [9.998, 6.76, 9.075], [6.831, 6.029, 8.387], [3.697, 9.49, 9.715], [0.821, 2.344, 1.017], [3.716, 3.506, 0.439], [8.645, 3.461, 9.012], [7.877, 9.0, 10.146], [9.898, 5.184, 6.285], [4.453, 4.925, 6.135], [2.919, 8.527, 2.188], [3.102, 9.75, 5.501], [6.591, 9.632, 2.281], [2.036, 5.706, 1.367], [7.799, 7.887, 6.312]]}}, "run_times": ["melt and quench on the learned potential PET-MAD-S 1.6 (with VASP's single points, to correct its pressure), 6 runs (97 to 100 atoms): 4,310 to 6,159 s each on 4 vCPUs (AMD EPYC).", "r²SCAN+rVV10 relaxation in VASP, 6 runs (97 to 100 atoms): 573 to 7,699 s each on 16 vCPUs (AMD EPYC, Intel Xeon).", "r²SCAN response to a field in VASP, 4 runs (97 to 100 atoms): 1,252 to 1,912 s each on 16 vCPUs (AMD EPYC).", "r²SCAN+rVV10 force constants in VASP, 4 runs (97 to 100 atoms): 495 to 1,431 s each on 16 vCPUs (AMD EPYC, Intel Xeon).", "r²SCAN+rVV10 elastic constants in VASP, 5 runs (97 to 100 atoms): 977 to 3,124 s each on 16 vCPUs (AMD EPYC, Intel Xeon).", "HSE06 levels in VASP, 4 runs (97 to 100 atoms): 132 to 236 s each on 16 vCPUs (AMD EPYC, Intel Xeon).", "r²SCAN optical spectrum in VASP, 4 runs (97 to 100 atoms): 499 to 1,537 s each on 16 vCPUs (AMD EPYC, Intel Xeon)."]}